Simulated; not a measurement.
{"formula": "HgRu2O6", "space_group": "P-31m", "property": "Bader charges", "method": {"name": "r²SCAN, with Bader's analysis of the density", "program": "our DFT code", "known_error": "In our tests on over 100 crystals, our DFT code's and VASP's mean charges of an element differed by 0.01 e in the median, and by about 0.3 e at most, in perchlorates, where our DFT code's match a calculation with all the electrons."}, "notes": ["A Bader charge is not an oxidation state: in a salt it's usually smaller, and in an alloy it also counts how the atoms share the space.", "Our own script averages the atoms' charges, and gives any maximum of the density on a bond between two like atoms of a non-metal or metalloid to those atoms.", "The values leave out spin–orbit coupling.", "The remaining notes are on the crystal's structure and ground state.", "The magnetic orders were compared without spin–orbit coupling, which is strong on Ru, and can change which is lowest.", "r²SCAN can choose the wrong magnetic order, or give one to a crystal that really has none."], "caution": "The crystal's structure or ground state is in some doubt; see the notes after the results.", "values": {"mean_charges_e": {"Hg": 1.25, "Ru": 2.11, "O": -0.91}, "mean_basin_volumes_Å3": {"Hg": 17.9, "Ru": 10.0, "O": 12.3}}, "structure": {"cell": {"a": 5.19, "c": 4.791}, "sites": [["Hg", "1a", 0, 0, 0], ["Ru", "2d", "1/3", "2/3", 0.5], ["O", "6k", 0.3733, 0, 0.2811]], "relaxed_in": "r²SCAN", "starting_structure": "a calculated one from the Alexandria database"}, "ground_state": {"method": "r²SCAN", "program": "our DFT code", "energy_above_hull_meV_per_atom": 36, "magnetic_order": "antiferromagnetic"}, "notes_on_the_results": {"notes": ["The remaining notes are on the crystal's structure and ground state.", "In its magnetic order, a distortion strains the crystal by up to 0.8% and shifts atoms by up to 0.05 Å, which is averaged out in the structure that is given.", "The ground state's band edges weren't searched for again with spin–orbit coupling, so its gap with that may be too wide.", "Without a U, the gap in r²SCAN of a compound with moments on an open d shell can be several times too narrow."]}, "run_times": {"this_property": ["Our DFT code, r²SCAN single point with Bader charges (36 atoms, 128 k-points, spin-polarised): 1.7 min on 16 vCPUs (Intel Xeon)."]}}